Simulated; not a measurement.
{"step": "H in the O vacancy → the vacancy + H on a nearby anion, in a cell of charge +1", "site": "a vacancy of O", "place": "2.6 Å into the amorphous InGaZn₄O₇ from interface 2, amorphous InGaZn₄O₇ over amorphous Al₂O₃", "stack": "amorphous Al₂O₃ on amorphous InGaZn₄O₇", "series": ["the reactions of one O vacancy (at O139, a vacancy of O) in a stack of amorphous Al₂O₃ on amorphous InGaZn₄O₇, by the reagent", "the step H in the O vacancy → the vacancy + H on a nearby anion, in a cell of charge +1, at the O vacancy of amorphous InGaZn₄O₇ in a stack of amorphous Al₂O₃ on amorphous InGaZn₄O₇, by its depth at interface 2, amorphous InGaZn₄O₇ over amorphous Al₂O₃"], "model": "The clean cell has 273 atoms and is 11.0 × 11.0 Å in the plane. It repeats 14 Å of amorphous InGaZn₄O₇ and 11 Å of amorphous Al₂O₃, with no vacuum. The periodic stack has 14 Å of amorphous InGaZn₄O₇ and 11 Å of amorphous Al₂O₃, with two abrupt interfaces and no hydrogen. Both glasses were melted and quenched together, with walls to keep their cations from mixing, on the learned potential NEP89, and then annealed on the learned potential PET-MAD, while a restraint kept the layers from polarising along the normal. This one was chosen from 10 that r²SCAN relaxed, by their energies, gaps, built-in fields and odd coordinations. r²SCAN aged it by keeping whichever of 490 local disturbances lowered it, and relaxed its atoms and its period at a fixed area. The disorder of so small a cell leaves a built-in field of about 0.6 V/nm in the amorphous Al₂O₃, in r²SCAN. It is one model of many possible local structures.", "method": "Plane-wave PAW DFT in our DFT code, with waves that fade out about a cutoff of 510 eV and end at 561, the one k-point (¼, ¼, ¼) and 0.01 eV of Gaussian smearing. A model of springs sketched routes for this step, with its possible partners and the sides from which they meet. A learned potential followed those, and proposed 4 routes. The meta-GGA r²SCAN took a single point at each one's top, and relaxed the ends of each, with all atoms free in a fixed lattice. It ran a climbing-image nudged elastic band of five inner images on 3 of them, and the one with about the lowest top is given, with a preference for the named bonds and for low ends. The screened hybrid HSE06 then relaxed that route's ends and band again. The values in the double range-separated hybrid HISS are single points on HSE06's structures. A charge's periodic images are removed by this study's own solution of Komsa and Pasquarello's model for layered dielectrics. A band edge is the bulk's in the same functional, lined up by the potential in its layer. Every functional's start, top and end were solved with a search for lower electronic states. This is one step at one site of one model, and another mechanism can be lower. The energies have no vibrations, tunnelling or temperature.", "known_errors": "Against 10 measured activation energies of H₂'s reaction with dangling bonds and of the H's loss, with zero-point terms, HSE06 was 0.35 eV off on average (16% of their size). That missed our marks, but beat predicting no change between like cases. The others' mean misses were: HISS 0.36 eV (17%), r²SCAN 0.39 eV (18%). At the Si and Ge of a channel, its barriers counted from H₂ in the gas were on average 0.33 eV too low (21%), and its energies to free an H atom 0.48 eV too high (18%). Some of the measured barriers count from H₂ dissolved in the oxide, which could move that first error by 0.1 eV (6%) either way. Those are all in Si, SiGe, SiC or SiO₂, and no other material's, passivant's or step's energy was checked. In 162 cases drawn at random, a wider search from another seed found a top over 0.1 eV lower in r²SCAN for 11, by up to 1.05 eV (65% of its barrier). In 124 cases, VASP's r²SCAN barrier on the same structures differed by 0.01 eV on average (0.9%).", "notes": ["In r²SCAN another route's end, with the products placed otherwise, lies 0.08 eV under this one's, so the barrier from there is that much higher.", "The two paths differ in whether Zn43–O89 and Ga11–O108 change, so some of the functionals' spread may come from that."], "conventions": "The reaction energy is the end's less the start's. Each is this route's own local minimum, with the reactants or the products side by side, and their lowest form can lie well under it. Atoms keep their numbers in the clean stack, but for added ones and the site's own H, which follow those, and z runs across the layers. Each near atom is given in one periodic image, so a bond may cross the cell's edge. An IAO charge is an atom's charge in our DFT code's intrinsic atomic orbitals. This thin cell's gap is wider than the bulk's, so it can hold a carrier on atoms that it would leave in a thick layer.", "bonds_in_HSE06": {"broken": ["In17–H274", "In20–O113", "In20–O120", "In21–H274", "Zn43–O89"], "formed": ["Ga11–O108", "O120–H274"]}, "barrier_eV": {"HSE06": 1.56, "HISS": 1.61, "r²SCAN": 1.65}, "reverse_barrier_eV": {"HSE06": 0.49, "HISS": 0.4, "r²SCAN": 0.48}, "reaction_energy_eV": {"HSE06": 1.07, "HISS": 1.21, "r²SCAN": 1.16}, "agreement_of_the_functionals": {"spread_of_the_barrier": "0.09 eV, or 6% of HSE06's barrier", "all_give_the_reaction_energy_one_sign": true}, "paths": {"HSE06": {"distance_along_it_angstrom": [0.0, 0.69, 1.54, 2.29, 3.03, 3.97, 5.03], "uncorrected_energy_eV": [0.0, 0.13, 0.53, 0.95, 1.57, 1.09, 1.05], "lengths_angstrom": {"Ga11–O108": [2.58, 2.73, 2.77, 2.79, 2.79, 2.69, 2.17], "In17–H274": [1.95, 2.06, 2.53, 3.14, 3.77, 4.37, 4.7], "In20–O113": [2.46, 2.51, 2.68, 2.82, 2.93, 2.98, 2.94], "In20–O120": [2.29, 2.44, 3.02, 3.38, 3.12, 3.14, 3.01], "In20–H274": [2.71, 2.27, 1.89, 1.75, 1.84, 2.22, 2.34], "In21–H274": [2.1, 2.2, 2.26, 2.33, 2.38, 2.37, 2.59], "Zn43–O89": [2.26, 2.24, 2.32, 2.35, 2.38, 2.36, 2.68], "O120–H274": [2.75, 2.59, 2.47, 2.16, 1.37, 0.97, 0.97]}}, "r²SCAN": {"distance_along_it_angstrom": [0.0, 0.95, 1.93, 2.85, 3.36, 4.07, 4.67], "uncorrected_energy_eV": [0.0, 0.33, 0.89, 1.65, 1.27, 1.2, 1.15], "lengths_angstrom": {"In17–H274": [1.95, 2.24, 2.95, 3.75, 4.13, 4.46, 4.68], "In20–O113": [2.47, 2.56, 2.75, 2.93, 2.98, 2.95, 2.88], "In20–O120": [2.28, 2.66, 3.3, 3.11, 3.12, 3.13, 3.0], "In20–H274": [2.71, 2.1, 1.8, 1.85, 2.13, 2.25, 2.34], "In21–H274": [2.09, 2.16, 2.21, 2.33, 2.32, 2.43, 2.61], "O120–H274": [2.76, 2.55, 2.3, 1.38, 1.0, 0.97, 0.98]}}}, "hydrogen's_vibrations_in_r²SCAN": {"moving_atoms_with_all_others_held": ["H274"], "harmonic_modes_per_cm": {"start": [572, 707, 1279], "top": ["1004i", 771, 1120], "end": [772, 970, 3381]}, "zero_point_energy_to_add_eV": {"barrier": {"H": -0.041, "D": -0.029}, "reverse_barrier": {"H": -0.2, "D": -0.142}, "reaction_energy": {"H": 0.159, "D": 0.112}}}, "rates": {"about": "Estimates as (kT/h) exp(−barrier/kT), with any zero-point term above, and with no entropy or tunnelling. They are for atoms that already lie as at that end, so the supply of a reactant isn't in them. A barrier under 0.15 eV has none, nor has a path with no top between its ends, or an end that is held or that lies over a dip. The isotope ratio is from the harmonic partition functions of the modes above. An error of 0.1 eV is a factor of 18 at 125 °C, and of 6 at 400 °C.", "forward at 125 °C": {"log10_per_second": {"HSE06": -6.3, "HISS": -6.9, "r²SCAN": -7.4}, "spread_in_decades": 1.1, "rate_over_that_with_D_for_every_moving_H": 1.6}, "forward at 400 °C": {"log10_per_second": {"HSE06": 1.8, "HISS": 1.4, "r²SCAN": 1.1}, "spread_in_decades": 0.7, "rate_over_that_with_D_for_every_moving_H": 1.5}, "reverse at 125 °C": {"log10_per_second": {"HSE06": 9.2, "HISS": 10.4, "r²SCAN": 9.4}, "spread_in_decades": 1.2, "rate_over_that_with_D_for_every_moving_H": 5.6}, "reverse at 400 °C": {"log10_per_second": {"HSE06": 11.0, "HISS": 11.6, "r²SCAN": 11.1}, "spread_in_decades": 0.6, "rate_over_that_with_D_for_every_moving_H": 2.8}}, "electrons_in_HSE06": {"gap of amorphous InGaZn₄O₇, eV": 2.47, "start": {"iao_charges": {"H274": -0.26, "In21": 1.08, "In17": 1.06, "In20": 1.24, "O120": -0.92}}, "top": {"iao_charges": {"H274": 0.08, "In21": 1.13, "In17": 1.16, "In20": 0.81, "O120": -0.93}, "localised orbitals over the valence edge of amorphous InGaZn₄O₇": [{"eV": 1.09, "spin": "both", "filling": 1.0, "largest_shares": {"H274": 0.26, "O120": 0.21, "In20": 0.14, "O226": 0.07}}]}, "end": {"iao_charges": {"H274": 0.35, "In21": 0.85, "In17": 1.06, "In20": 0.93, "O120": -0.84}, "localised orbitals over the valence edge of amorphous InGaZn₄O₇": [{"eV": 1.3, "spin": "both", "filling": 1.0, "largest_shares": {"In21": 0.18, "In20": 0.16, "O226": 0.07, "In17": 0.07}}, {"eV": 3.77, "spin": "both", "filling": 0.0, "largest_shares": {"In20": 0.08, "In21": 0.07, "In17": 0.04, "O108": 0.03}}]}}, "ends_in_HSE06": {"start": [{"atom": "H274", "bonds_angstrom": {"In17": 1.949, "In21": 2.104}, "bond_angles_degrees": [176.6]}, {"atom": "In21", "bonds_angstrom": {"H274": 2.104, "O108": 2.13, "O120": 2.13, "O131": 2.142, "O224": 2.188, "O67": 2.392}}, {"atom": "In17", "bonds_angstrom": {"H274": 1.949, "O260": 2.054, "O84": 2.137, "O240": 2.167, "O75": 2.191, "O226": 2.248}}, {"atom": "In20", "bonds_angstrom": {"O135": 2.123, "O109": 2.151, "O226": 2.179, "O240": 2.286, "O120": 2.29, "O113": 2.456}}, {"atom": "O120", "bonds_angstrom": {"Zn44": 2.052, "In21": 2.13, "In19": 2.258, "In20": 2.29}, "bond_angles_degrees": [93.6, 99.1, 108.6, 111.7, 117.3, 126.0]}], "end": [{"atom": "H274", "bonds_angstrom": {"O120": 0.971}}, {"atom": "In21", "bonds_angstrom": {"O131": 2.166, "O108": 2.19, "O120": 2.205, "O224": 2.241, "O67": 2.444}}, {"atom": "In17", "bonds_angstrom": {"O260": 2.03, "O84": 2.11, "O75": 2.163, "O240": 2.177, "O226": 2.226}}, {"atom": "In20", "bonds_angstrom": {"O135": 2.118, "O240": 2.152, "O226": 2.2, "O109": 2.201}, "bond_angles_degrees": [85.4, 87.1, 93.4, 94.1, 102.2, 179.4]}, {"atom": "O120", "bonds_angstrom": {"H274": 0.971, "Zn44": 2.006, "In21": 2.205, "In19": 2.332}, "bond_angles_degrees": [92.1, 101.2, 102.4, 110.2, 120.3, 126.5]}]}, "near_atoms_in_HSE06_angstrom": {"start": {"H274": [0.62, 1.8, 0.88], "O120": [0.05, -0.78, 0.14], "In20": [-0.39, 0.82, -1.43], "In21": [1.24, -0.02, 1.73], "In19": [-2.02, -1.67, 0.34], "O109": [1.29, -0.14, -2.35], "Zn44": [0.87, -2.54, -0.51], "O113": [-2.14, -0.87, -1.78], "O97": [-2.85, 0.01, 1.37], "O67": [3.05, -0.34, 0.2], "O226": [-1.75, 2.27, -0.54], "Al189": [2.91, -0.27, -1.6], "O131": [-0.11, 0.28, 3.36], "O240": [0.78, 2.77, -1.68], "O135": [-1.25, 0.98, -3.37], "O69": [-0.86, -3.48, 0.18], "In17": [-0.02, 3.51, 0.19], "O108": [2.41, 1.38, 2.83], "Al152": [-1.72, -0.69, -3.55], "O82": [0.27, -3.39, -2.17], "O224": [2.46, -1.51, 2.78], "Zn25": [3.57, -2.08, 1.23], "Zn39": [2.77, 3.04, -1.53], "Zn47": [2.91, 2.96, 1.69], "Ga11": [0.23, 2.07, 4.04], "O75": [1.8, 4.44, 0.97], "O89": [4.15, 2.75, 0.16], "In18": [3.69, -0.04, 3.77], "Zn43": [5.48, 2.11, -1.55]}, "top, those over 0.1 Å from the start": {"H274": [0.0, 0.0, 0.0], "O120": [0.19, -1.23, 0.57], "In20": [-0.29, 1.08, -1.46], "In21": [1.32, -0.27, 1.96], "Zn44": [0.92, -2.76, -0.41], "O113": [-2.23, -1.09, -1.79], "O67": [3.13, -0.42, 0.19], "O226": [-1.81, 2.59, -0.5], "O240": [0.83, 2.95, -1.67], "O135": [-1.33, 1.0, -3.28], "O69": [-0.94, -3.58, 0.16], "In17": [-0.09, 3.77, 0.08], "O108": [2.46, 1.26, 2.71], "O224": [2.62, -1.64, 2.9], "In18": [3.8, -0.05, 3.78], "Zn43": [5.53, 2.06, -1.64]}, "end, those over 0.1 Å from the start": {"H274": [0.46, -0.94, -0.66], "O120": [0.24, -1.33, 0.2], "In20": [-0.27, 1.16, -1.4], "In21": [1.2, 0.07, 1.61], "In19": [-2.04, -1.77, 0.35], "Zn44": [0.95, -3.13, -0.36], "O113": [-2.2, -1.04, -1.73], "O226": [-1.79, 2.46, -0.5], "O131": [-0.13, 0.17, 3.32], "O240": [0.87, 2.97, -1.68], "O135": [-1.31, 1.0, -3.24], "O69": [-0.93, -3.67, 0.17], "In17": [-0.04, 3.65, 0.18], "O108": [2.2, 1.48, 2.96], "Al152": [-1.73, -0.69, -3.44], "O224": [2.45, -1.42, 2.72], "Zn39": [2.87, 3.07, -1.45], "Ga11": [0.36, 2.0, 3.99], "Zn43": [5.66, 1.97, -1.8]}}, "other_routes_in_r²SCAN": ["Its top lies 0.13 eV over the given one's.", "Its top lies 0.19 eV over the given one's."], "run_times": ["r²SCAN relaxation in our DFT code (273 atoms): 41 s on 16 vCPUs (AMD EPYC).", "r²SCAN single point with a search for lower states in our DFT code, 4 runs (273 atoms): 132 to 227 s each on 16 vCPUs (AMD EPYC, Intel Xeon).", "sketches of the reaction's routes from a model of springs: 5 s on 2 vCPUs (AMD EPYC).", "searches for saddles and their ends with a learned potential, and not DFT (273 atoms): 37 s on one shared H100.", "r²SCAN single point in our DFT code, 4 runs (273 atoms): 40 to 88 s each on 16 vCPUs (AMD EPYC, Intel Xeon).", "r²SCAN relaxation of a reaction's end in our DFT code, 8 runs (273 atoms): 83 to 164 s each on 16 vCPUs (AMD EPYC, Intel Xeon).", "r²SCAN elastic band in our DFT code, 3 runs (273 atoms): 732 to 1,747 s each on 16 vCPUs (AMD EPYC, Intel Xeon).", "HSE06 relaxation in our DFT code (273 atoms): 400 s on 16 vCPUs (AMD EPYC).", "HSE06 single point with a search for lower states in our DFT code (273 atoms): 607 s on 32 vCPUs (AMD EPYC).", "HSE06 relaxation of a reaction's end in our DFT code, 2 runs (273 atoms): 18 to 21 s each on one H200.", "HSE06 elastic band in our DFT code (273 atoms): 142 s on one H200.", "HSE06 single point with a search for lower states in our DFT code, 3 runs (273 atoms): 36 to 44 s each on one H200.", "HISS single point with a search for lower states in our DFT code, 3 runs (273 atoms): 54 to 114 s each on one H200.", "HISS single point with a search for lower states in our DFT code (273 atoms): 625 s on 32 vCPUs (AMD EPYC).", "r²SCAN displacements of hydrogen in our DFT code, 3 runs (273 atoms): 143 to 240 s each on 16 vCPUs (AMD EPYC, Intel Xeon)."]}